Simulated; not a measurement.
{"formula": "Rb3Cu2Cl7", "space_group": "Ccce", "property": "Bader charges", "method": {"name": "r²SCAN+U+rVV10 (U = 3 eV on Cu), with Bader's analysis of the density", "program": "our DFT code", "known_error": "In our tests on over 100 crystals, our DFT code's and VASP's mean charges of an element differed by 0.01 e in the median, and by about 0.3 e at most, in perchlorates, where our DFT code's match a calculation with all the electrons."}, "notes": ["Sites are numbered by element in the order of the structure's list, and are given only where an element's atoms differ by 0.05 e or more.", "A Bader charge is not an oxidation state: in a salt it's usually smaller, and in an alloy it also counts how the atoms share the space.", "Our own script averages the atoms' charges, and gives any maximum of the density on a bond between two like atoms of a non-metal or metalloid to those atoms.", "The remaining notes are on the crystal's structure and ground state.", "In our tests on five chlorides and bromides, the gap in r²SCAN with a U was up to 1.5 eV too narrow.", "r²SCAN+U+rVV10 can choose the wrong magnetic order, or give one to a crystal that really has none."], "structure": {"origin_choice": 2, "cell": {"a": 7.083, "b": 24.897, "c": 7.083}, "sites": [["Rb", "4a", 0, 0.25, 0.25], ["Rb", "8f", 0, 0.0705, 0.25], ["Cu", "8f", 0, 0.6539, 0.25], ["Cl", "4b", 0, 0.25, 0.75], ["Cl", "8f", 0, 0.56, 0.25], ["Cl", "16i", 0.2243, 0.1569, 0.5257]], "relaxed_in": "r²SCAN+U+rVV10 (U = 3 eV on Cu)", "starting_structure": "a measured one from the Crystallography Open Database"}, "values": {"mean_charges_e": {"Rb": 0.87, "Cu": 0.99, "Cl": -0.66}, "charges_of_unlike_sites_e": {"Cl1": -0.6, "Cl2": -0.7, "Cl3": -0.65}, "mean_basin_volumes_Å3": {"Rb": 27.1, "Cu": 10.8, "Cl": 29.1}}, "ground_state": {"method": "r²SCAN+U+rVV10", "program": "our DFT code", "energy_above_hull_meV_per_atom": 0, "magnetic_order": "antiferromagnetic"}, "run_times": {"this_property": ["Our DFT code, r²SCAN+U+rVV10 single point with Bader charges (24 atoms, 64 k-points, spin-polarised): 94 s on 16 vCPUs (AMD EPYC)."]}}